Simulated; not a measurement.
{"formula": "SrB4O7", "space_group": "Pmn2_1", "property": "relaxed structure and ground state", "method": {"name": "vdW-DF2", "program": "VASP 6.6.1", "in_general": "The crystal is relaxed with density functional theory in VASP, a plane-wave PAW code, using vdW-DF2, a nonlocal van der Waals functional, with spin. DFT starts from a learned potential's guess (PET-MAD or PET-OMat) where that lies near the starting structure, and from the starting structure too where the guess goes far. A few collinear magnetic orders are tried wherever a moment survives, and the relaxation keeps the starting symmetry unless such an order lowers it. All this is at 0 K, for perfectly ordered crystals, without zero-point energy, spin–orbit coupling or a Hubbard U. VASP gives the energies, forces and stresses, and our own optimiser moves the atoms and the cell, with the stress corrected for the finite cutoff."}, "values": {"volume_Å3_per_atom": 8.87, "density_g_per_cm3": 3.79, "formation_energy_eV_per_atom": -2.786, "band_gap_eV": 7.09, "least_direct_gap_eV": 7.43, "magnetic_order": "none"}, "structure": {"cell": {"a": 10.901, "b": 4.511, "c": 4.327}, "sites": [["Sr", "2a", 0, 0.2086, 0], ["B", "4b", 0.1215, 0.673, 0.4753], ["B", "4b", 0.249, 0.8202, 1.0041], ["O", "2a", 0, 0.7688, 0.5797], ["O", "4b", 0.1362, 0.727, 0.1421], ["O", "4b", 0.1419, 0.3577, 0.5462], ["O", "4b", 0.2214, 0.8693, 0.6459]], "relaxed_in": "vdW-DF2", "starting_structure": "a measured one from the Crystallography Open Database", "before_relaxation": {"space_group": "Pmn2_1", "cell": {"a": 10.724, "b": 4.447, "c": 4.239}, "sites": [["Sr", "2a", 0, 0.212, 0], ["B", "4b", 0.122, 0.674, 0.469], ["B", "4b", 0.249, 0.821, 0.995], ["O", "2a", 0, 0.774, 0.576], ["O", "4b", 0.135, 0.726, 0.132], ["O", "4b", 0.141, 0.357, 0.541], ["O", "4b", 0.223, 0.868, 0.636]]}}, "measured": ["Measured at an unlisted temperature: a = 10.724 Å, b = 4.447 Å and c = 4.239 Å (Gaodeng Xuexiao Huaxue Xuebao 22, 154, 2001; COD 1532016). The relaxed volume is 5.2% larger. In the measured cell, the relaxed fractional coordinates put every atom within 0.04 Å of its measured place."], "notes_on_the_results": {"notes": ["Relaxed SrB₄O₇: space group Pmn2_1, 24 atoms in the primitive cell, 8.87 Å³ per atom, 3.79 g/cm³", "Neighbours: Sr has 15 O at 2.59 to 3.24 Å [1 more O at 3.56 Å]. B1 and B2 have 4 O at 1.43 to 1.59 Å. O1 has 2 B at 1.46 Å (129° apart) and 1 Sr at 2.69 Å. O2 has 2 B at 1.43 and 1.47 Å (123° apart) and 2 Sr at 2.70 and 2.84 Å. O3 has 2 B at 1.45 and 1.47 Å (129° apart) and 2 Sr at 2.59 and 2.90 Å. O4 has 3 B (1 at 1.56 and 2 at 1.59 Å) and 1 Sr at 3.12 Å. The shortest Sr–B distance is 3.22 Å.", "Formation energy: −2.786 eV per atom, from fcc Sr (space group Fm-3m), α-rhombohedral B (space group R-3m) and O₂ molecules.", "Magnetism: no moments survive from a start with parallel spins.", "Band gap (vdW-DF2): 7.09 eV, indirect, from a point near k = (0, 0.5, 0.43) to Γ. The least direct gap is 7.43 eV, at Γ. Here k is in the reciprocal axes of the conventional cell."]}, "run_times": {"this_calculation": ["VASP, vdW-DF2 single point, 2 runs (24 atoms): 79 s (24 k-points, spin-polarised, light settings) and 1.9 min (100 k-points) on 32 vCPUs.", "The learned potential PET-OMat, finite-difference Hessian to precondition DFT's relaxation (24 atoms): 13 s on 4 vCPUs (AMD EPYC).", "VASP, vdW-DF2 relaxation (24 atoms, 24 k-points, 6 steps): 5.9 min on 32 vCPUs (AMD EPYC).", "VASP, vdW-DF2 single point with band energies (24 atoms, 48 k-points, bands at 102 k-points): 2.6 min on 32 vCPUs (AMD EPYC).", "Together these used 6.3 vCPU-hours."]}}